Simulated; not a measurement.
{"material": "amorphous Si₆₈Mg₂₆B₆ oxynitride with 45% N", "nominal_atomic_percent": {"B": 2.5, "Mg": 10.85, "N": 26.22, "O": 32.04, "Si": 28.38}, "how_its_cells_were_made": "The learned potential PET-MAD-S 1.6 cooled 6 melts of about 101 atoms (starting temperature 3900 to 4300 K) at 110 to 120 K/ps, with its pressure corrected to DFT's, to 45% of their starting temperature, and then to 300 K in a few ps. VASP, in r²SCAN+rVV10 without spin, then relaxed each glass's atoms and volume at 0 K. Springs kept the hot anions from pairing. So fast a quench leaves more disorder than a real glass has, and the composition may really crystallise or unmix.", "cell": "Number 6 of 6. One cell's values scatter about the glass's.", "atoms_in_the_cell": {"B": 2, "Mg": 11, "N": 26, "O": 31, "Si": 28}, "structure": {"method": "A learned potential's quench, last relaxed in r²SCAN+rVV10 by our DFT code.", "cubic_cell_side_angstrom": 10.532, "positions_angstrom": {"B": [[8.07, 9.68, 0.61], [9.13, 0.43, 9.19]], "Mg": [[0.77, 8.26, 8.08], [10.02, 6.22, 10.01], [5.04, 2.81, 2.32], [2.86, 9.93, 10.03], [7.61, 0.29, 3.43], [7.83, 2.07, 6.15], [1.46, 5.12, 3.94], [5.6, 6.69, 7.97], [10.28, 2.11, 3.87], [6.1, 10.22, 8.05], [9.9, 7.0, 5.49]], "N": [[0.42, 5.01, 5.78], [6.21, 6.9, 1.8], [4.87, 3.08, 9.31], [0.49, 6.98, 1.08], [3.33, 6.86, 2.02], [3.89, 7.93, 4.55], [3.01, 5.46, 5.4], [7.81, 3.33, 9.62], [0.11, 9.23, 6.14], [8.89, 3.22, 4.66], [1.76, 6.11, 8.1], [3.85, 7.84, 7.51], [1.27, 1.24, 6.73], [4.81, 4.5, 1.11], [1.28, 0.55, 3.99], [2.2, 3.71, 7.47], [8.42, 5.67, 5.95], [10.04, 1.56, 8.9], [8.62, 10.01, 8.15], [7.56, 4.32, 2.26], [5.86, 6.61, 5.8], [2.2, 9.07, 2.07], [2.6, 7.92, 10.01], [8.77, 0.32, 0.04], [10.45, 4.36, 9.26], [7.27, 9.74, 1.73]], "O": [[0.46, 6.85, 3.82], [0.66, 0.65, 1.3], [3.02, 2.46, 5.03], [6.63, 2.08, 3.35], [9.54, 2.9, 0.96], [2.81, 9.86, 5.91], [4.8, 9.16, 2.33], [6.75, 8.65, 3.95], [8.4, 0.37, 5.45], [8.3, 8.49, 10.47], [6.48, 3.99, 5.01], [8.39, 5.55, 0.4], [3.95, 1.65, 7.21], [2.52, 4.32, 10.15], [4.88, 5.45, 3.57], [10.18, 9.1, 2.75], [6.76, 8.15, 8.42], [4.6, 0.23, 9.3], [1.28, 3.2, 3.31], [9.54, 7.44, 8.49], [8.11, 8.39, 6.06], [9.16, 1.12, 2.68], [9.05, 3.31, 7.18], [4.33, 5.86, 9.23], [2.39, 1.57, 9.29], [8.72, 6.94, 2.64], [3.48, 1.75, 2.52], [5.54, 9.33, 6.18], [1.19, 9.97, 8.86], [6.65, 1.83, 7.69], [6.37, 4.61, 7.57]], "Si": [[0.93, 10.11, 2.55], [2.36, 2.02, 3.6], [6.43, 3.2, 8.55], [1.05, 0.98, 8.43], [7.46, 3.43, 3.76], [3.92, 8.72, 6.1], [3.52, 8.35, 2.91], [10.28, 7.46, 2.51], [1.52, 4.47, 8.87], [2.61, 2.33, 6.57], [9.41, 3.17, 8.79], [9.66, 1.27, 1.17], [1.3, 10.4, 5.66], [9.03, 9.75, 6.41], [9.43, 4.34, 5.88], [4.76, 5.91, 2.0], [4.32, 6.27, 4.87], [4.0, 1.67, 8.83], [4.14, 4.43, 10.13], [8.26, 3.88, 0.68], [6.3, 8.56, 2.33], [6.58, 8.19, 5.49], [8.29, 8.41, 8.85], [3.11, 6.98, 8.74], [1.89, 5.16, 6.57], [6.86, 5.2, 6.05], [2.07, 7.56, 1.02], [7.67, 6.02, 1.85]]}}, "density": {"method": "The volume that VASP's r²SCAN+rVV10 gave after the learned potential's quench.", "known_error": "It was 4% from the measured density (root mean square) in 45 oxide glasses and dense films.", "g_per_cm3": 2.75}, "thermal_conductivity": {"method": "Calculated by the harmonic theory of Allen and Feldman, in r²SCAN+rVV10 without spin, by our plane-wave PAW DFT code. That relaxed the cell's atoms again at its volume, to 0.003 eV/Å, and found its force constants by perturbation theory, at 500 eV and Γ. They were interpolated to 4×4×4 wavevectors, with the long-ranged forces of the Born charges. A mode's diffusivity sums its couplings to the others by the heat flux, and we gave that sum's delta function a Gaussian's standard deviation of 1.6 meV, which is four spacings of the lower half of the modes. The modes have Bose–Einstein statistics, and the structure is frozen at every temperature. Anharmonicity, the long free paths of sound waves, any electrons' heat and a film's interfaces are left out.", "known_error": "It usually reads low, and it failed its check on films. For about 55 bulk oxide glasses at room temperature, it gave a median 0.8 of the measured value, and 0.65 to 1.1 for eight in ten. About a quarter of those were measured as diffusivities, which we multiplied by our own heat capacities. For 19 oxide and nitride films the median was 0.8 too, but that range was 0.5 to 1.6, and it predicted the changes between one laboratory's films no better than assuming none. In–Zn and In–Ga–Zn oxides read 0.45 to 0.75, and no oxide of Hf or Zr could be checked. Other temperatures are nearly unchecked, and the cold values can be much lower still, as Si₃N₄'s was at 100 K.", "at_300_k_w_per_m_k": 1.1, "along_x_y_and_z_at_300_k_w_per_m_k": [1.16, 1.05, 1.08], "by_temperature_w_per_m_k": {"100 K": 0.461, "150 K": 0.699, "200 K": 0.874, "250 K": 1.0, "300 K": 1.1, "400 K": 1.22, "500 K": 1.3, "600 K": 1.35}}, "dielectric_response": {"method": "Perturbation theory in r²SCAN+rVV10 by our DFT code, on a shifted 2×2×2 mesh, with the ions' part from the harmonic modes at Γ. One soft mode can dominate that part in a cell.", "known_error": "These weren't themselves checked against measurements. In 356 oxide cells both constants were a median 2% above those of a method in VASP, whose static constant erred by about 25% against measured oxides. That one was 1.6 to 1.8 times too high for five of nine films with much La or Zr, and only 0.4 to 0.6 of the four highest measured constants, those of Nb₂O₅, SrTa₂O₆, LaLuO₃ and a bismuth borate.", "electronic_dielectric_constant": 3.08, "static_dielectric_constant": 7.91, "mean_born_charges_e": {"B": 2.02, "Mg": 2.09, "N": -2.23, "O": -1.84, "Si": 3.14}}, "run_times": ["r²SCAN+rVV10 relaxation, perturbation theory with a field and Allen–Feldman sums in our DFT code (98 atoms): 374 s on 16 vCPUs (AMD EPYC)."]}